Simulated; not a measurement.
{"material": "amorphous Si₅₈Ge₃₀Zr₁₂ oxide", "nominal_atomic_percent": {"Ge": 10.0, "O": 66.67, "Si": 19.33, "Zr": 4.0}, "how_its_cells_were_made": "The learned potential PET-MAD-S 1.6 cooled 6 melts of about 100 atoms (starting temperature 3900 to 4300 K) at 86 to 94 K/ps, with its pressure corrected to DFT's, to 45% of their starting temperature, and then to 300 K in a few ps. VASP, in r²SCAN+rVV10 without spin, then relaxed each glass's atoms and volume at 0 K. Springs kept the hot anions from pairing. So fast a quench leaves more disorder than a real glass has, and the composition may really crystallise or unmix.", "cell": "Number 1 of 6. One cell's values scatter about the glass's.", "atoms_in_the_cell": {"Ge": 10, "O": 66, "Si": 19, "Zr": 4}, "structure": {"method": "A learned potential's quench, last relaxed in r²SCAN+rVV10 by our DFT code.", "cubic_cell_side_angstrom": 11.423, "positions_angstrom": {"Ge": [[0.52, 1.99, 11.17], [7.43, 2.72, 1.91], [5.12, 4.61, 3.15], [11.36, 2.99, 6.06], [1.83, 7.56, 0.68], [6.27, 6.45, 0.73], [2.45, 8.07, 9.25], [8.92, 3.04, 10.53], [3.21, 10.92, 6.79], [9.36, 5.81, 0.39]], "O": [[8.78, 8.94, 6.91], [6.0, 4.91, 4.6], [8.82, 4.66, 5.16], [6.13, 5.71, 10.6], [6.03, 8.15, 0.51], [3.6, 2.72, 0.59], [11.42, 9.3, 4.04], [0.22, 1.67, 7.16], [1.53, 3.43, 5.44], [7.68, 4.23, 7.36], [10.62, 5.36, 1.5], [1.9, 7.89, 5.06], [10.46, 11.11, 5.79], [9.33, 8.9, 1.67], [3.24, 11.19, 8.5], [10.52, 4.14, 7.08], [10.38, 9.79, 10.69], [0.51, 1.61, 1.46], [3.28, 2.18, 9.49], [9.4, 4.72, 10.45], [9.53, 10.9, 3.35], [8.59, 8.63, 4.33], [0.87, 4.24, 3.1], [4.25, 0.57, 5.93], [6.52, 1.77, 7.23], [5.95, 3.48, 9.19], [5.74, 3.11, 2.35], [10.25, 2.54, 4.78], [1.33, 9.4, 9.52], [3.77, 4.66, 10.12], [3.73, 0.04, 11.04], [8.34, 2.37, 9.04], [6.69, 7.79, 5.92], [4.03, 8.67, 9.69], [8.67, 3.52, 2.82], [10.25, 1.99, 10.87], [10.63, 8.22, 8.56], [3.49, 4.39, 3.76], [2.44, 2.14, 3.24], [5.14, 5.86, 1.94], [7.66, 0.99, 1.95], [7.05, 10.47, 5.61], [7.87, 5.97, 1.3], [3.16, 8.62, 1.01], [0.0, 6.69, 3.65], [5.25, 5.73, 8.1], [2.3, 7.42, 7.66], [1.5, 10.88, 6.44], [1.4, 3.48, 10.84], [7.58, 3.07, 0.23], [0.55, 0.42, 3.8], [7.58, 2.18, 4.75], [1.29, 0.7, 10.27], [2.56, 0.0, 2.04], [5.57, 11.08, 1.06], [9.77, 7.32, 11.09], [10.94, 7.62, 6.03], [1.77, 6.19, 1.72], [9.09, 6.36, 7.31], [7.17, 9.92, 2.71], [3.74, 9.29, 6.45], [5.48, 0.57, 3.37], [0.37, 8.46, 1.04], [10.94, 10.86, 8.33], [4.06, 6.75, 5.77], [1.92, 6.93, 10.47]], "Si": [[6.55, 11.33, 2.33], [1.43, 0.99, 2.61], [8.71, 9.55, 3.0], [8.78, 3.2, 4.42], [5.26, 4.92, 9.49], [0.43, 5.66, 2.48], [7.08, 2.92, 8.18], [10.86, 10.79, 4.26], [2.87, 0.64, 9.79], [2.1, 3.6, 3.91], [3.02, 3.33, 10.61], [0.09, 0.07, 6.97], [0.35, 7.87, 4.69], [10.31, 8.64, 0.42], [11.16, 9.58, 9.28], [9.87, 7.79, 7.22], [7.73, 9.0, 5.69], [3.0, 7.86, 6.24], [9.08, 4.85, 6.76]], "Zr": [[4.11, 1.09, 1.56], [4.58, 9.42, 11.42], [5.8, 6.09, 6.22], [6.21, 0.83, 5.5]]}}, "density": {"method": "The volume that VASP's r²SCAN+rVV10 gave after the learned potential's quench.", "known_error": "It was 4% from the measured density (root mean square) in 45 oxide glasses and dense films.", "g_per_cm3": 2.99}, "thermal_conductivity": {"method": "Calculated by the harmonic theory of Allen and Feldman, in r²SCAN+rVV10 without spin, by our plane-wave PAW DFT code. That relaxed the cell's atoms again at its volume, to 0.003 eV/Å, and found its force constants by perturbation theory, at 500 eV and Γ. They were interpolated to 4×4×4 wavevectors, with the long-ranged forces of the Born charges. A mode's diffusivity sums its couplings to the others by the heat flux, and we gave that sum's delta function a Gaussian's standard deviation of 1.4 meV, which is four spacings of the lower half of the modes. The modes have Bose–Einstein statistics, and the structure is frozen at every temperature. Anharmonicity, the long free paths of sound waves, any electrons' heat and a film's interfaces are left out.", "known_error": "It usually reads low, and it failed its check on films. For about 55 bulk oxide glasses at room temperature, it gave a median 0.8 of the measured value, and 0.65 to 1.1 for eight in ten. About a quarter of those were measured as diffusivities, which we multiplied by our own heat capacities. For 19 oxide and nitride films the median was 0.8 too, but that range was 0.5 to 1.6, and it predicted the changes between one laboratory's films no better than assuming none. In–Zn and In–Ga–Zn oxides read 0.45 to 0.75, and no oxide of Hf or Zr could be checked. Other temperatures are nearly unchecked, and the cold values can be much lower still, as Si₃N₄'s was at 100 K.", "at_300_k_w_per_m_k": 0.689, "along_x_y_and_z_at_300_k_w_per_m_k": [0.663, 0.649, 0.754], "by_temperature_w_per_m_k": {"100 K": 0.401, "150 K": 0.522, "200 K": 0.597, "250 K": 0.65, "300 K": 0.689, "400 K": 0.743, "500 K": 0.777, "600 K": 0.8}}, "dielectric_response": {"method": "Perturbation theory in r²SCAN+rVV10 by our DFT code, on a shifted 2×2×2 mesh, with the ions' part from the harmonic modes at Γ. One soft mode can dominate that part in a cell.", "known_error": "These weren't themselves checked against measurements. In 356 oxide cells both constants were a median 2% above those of a method in VASP, whose static constant erred by about 25% against measured oxides. That one was 1.6 to 1.8 times too high for five of nine films with much La or Zr, and only 0.4 to 0.6 of the four highest measured constants, those of Nb₂O₅, SrTa₂O₆, LaLuO₃ and a bismuth borate.", "electronic_dielectric_constant": 2.49, "static_dielectric_constant": 5.19, "mean_born_charges_e": {"Ge": 3.29, "O": -1.72, "Si": 3.33, "Zr": 4.31}}, "run_times": ["r²SCAN+rVV10 relaxation, perturbation theory with a field and Allen–Feldman sums in our DFT code (99 atoms): 573 s on 16 vCPUs (AMD EPYC)."]}